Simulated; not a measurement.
{"formula": "Ba2Pd2Zn", "space_group": "Immm", "property": "relaxed structure and formation energy", "method": {"name": "r²SCAN", "program": "dft", "known_error": "On alloys and other crystals with few anions or none in our tests, it missed measured formation enthalpies by 0.05 eV per atom and volumes by 1.5% on average. Its competing phases and elements may have used one too. Put on one zero, their energies agreed within 0.13 meV per atom in nine of ten, but about one magnetic run in fifty ended in another state."}, "notes": ["A learned potential took the relaxation's first steps, and DFT finished it. No distortion of lower symmetry was looked for, except any that an order of spins or orbitals brings, so the crystal may be unstable against one.", "The hull is built from a list of measured and predicted phases of these elements, in the same method. Most of those were relaxed by a learned potential and then loosely by DFT, which in a few left the potential's cell as it was.", "In our tests the cohesive energies of 22 transition metals missed by 0.4 eV per atom on average, and a compound carries its elements' errors in proportion.", "The states at the Fermi level are averaged over about 0.1 eV.", "The formation energy is relative to bcc Ba, fcc Pd (ferromagnetic in r²SCAN, unlike the real metal; the moments lower that metal by about 10 meV per Pd atom) and hcp Zn.", "Our list of phases has no other structure of this formula, so none was compared."], "structure": {"cell": {"a": 4.542, "b": 5.991, "c": 9.802}, "sites": [["Ba", "4i", 0, 0, 0.3101], ["Pd", "4g", 0, 0.2326, 0], ["Zn", "2b", 0, 0.5, 0.5]], "relaxed_in": "r²SCAN", "before_relaxation": {"source": "a calculated one, made by putting other elements into a structure from the Materials Project or the Crystallography Open Database and relaxing it with the learned potential PET-OMat", "space_group": "Immm", "cell": {"a": 4.587, "b": 6.022, "c": 9.971}, "sites": [["Ba", "4i", 0, 0, 0.3082], ["Pd", "4g", 0, 0.2365, 0], ["Zn", "2b", 0, 0.5, 0.5]]}}, "values": {"formation_energy_eV_per_atom": -0.522, "energy_above_hull_meV_per_atom": 41, "cohesive_energy_eV_per_atom": 3.27, "band_gap_eV": 0.0, "states_at_fermi_level_per_eV_per_atom": 0.69, "unenhanced_sommerfeld_coefficient_mJ_per_K2_per_mol_of_atoms": 1.63, "density_g_per_cm3": 6.88, "volume_Å3_per_atom": 26.68, "magnetic_order": "none", "dimensions_of_bonding": 3, "is_polar": false, "nearest_neighbours_Å": {"Pd–Zn": 2.66, "Ba–Pd": 3.34}, "neighbours": {"Ba": "6 Pd at 3.34 Å, 4 Zn (2 at 3.53 and 2 at 3.79 Å) and 5 Ba (1 at 3.72 and 4 at 3.94 Å)", "Pd": "2 Zn at 2.66 Å, 2 Pd at 2.79 and 3.20 Å and 6 Ba at 3.34 Å", "Zn": "4 Pd at 2.66 Å and 8 Ba (4 at 3.53 and 4 at 3.79 Å) [icosahedron]"}, "lowest_mixture_of_other_formulas": [{"formula": "BaPdZn", "space_group": "P6_3/mmc", "share_of_atoms": 0.6, "formation_energy_eV_per_atom": -0.546, "structure_is_from": "OQMD"}, {"formula": "BaPd", "space_group": "P6_3/mmc", "share_of_atoms": 0.4, "formation_energy_eV_per_atom": -0.589, "structure_is_from": "the Materials Project"}], "energy_above_that_mixture_meV_per_atom": 41}, "notes_on_the_results": {"notes": ["The relaxed crystal is itself among the listed phases, one built by analogy with a form of Eu₂Pd₂Zn.", "No lower state came from starting with parallel or opposed spins."]}, "run_times": {"relaxation_and_ground_state": ["r²SCAN single point, 13 runs: from 8 s (5 atoms, 240 k-points, light settings) to 23 s (10 atoms, 120 k-points, spin-polarised, light settings) on 4 vCPUs (AMD EPYC), summing to 3.3 min.", "r²SCAN single point, 4 runs (10 atoms, 128 k-points, spin-polarised, light settings): 8 to 11 s each on 16 vCPUs (AMD EPYC), summing to 38 s.", "r²SCAN relaxation (5 atoms, 300 k-points, 5 steps): 17 s on 4 vCPUs (AMD EPYC).", "r²SCAN relaxation (5 atoms, 784 k-points, 4 steps): 14 s on 16 vCPUs (AMD EPYC).", "r²SCAN single point with band energies (5 atoms, 320 k-points, bands at 322 k-points): 12 s on 16 vCPUs (AMD EPYC).", "Together these used 32 vCPU-minutes."]}}